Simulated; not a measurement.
{"formula": "Cs6AuH5", "space_group": "C2/m", "property": "orbital make-up of the electronic states", "method": {"name": "r²SCAN+rVV10, with Löwdin's projections of the states", "program": "our DFT code", "known_error": "In our tests on 61 crystals, our DFT code and VASP agreed within 0.05 eV on a centre and 1 point on a share nine times in ten, but another choice of orbitals often changes a share by 10 to 60% of itself, and typically moves a centre by 0.1 eV, or by 0.3 for an early metal's d and 0.7 for a metal's p."}, "notes": ["Our DFT code projects the states on free atoms' orbitals, made orthogonal by Löwdin's method, and our own script averages over energy, so counts and shares are approximate.", "A shell's centre is the mean energy of the middle 80% of its filled states, over all its element's atoms, and its marks are the means around their 10% and 90% points. Its count includes its share of the bonds, so a formally empty shell has one too.", "Energies are from the valence-band top, and states are counted down to −12 eV, or −17 for Cs 5p. A shell may have gaps between its marks, so its centre is a mean and needn't be a level. Weight in a distant band can pull a mark far out, and the centre too.", "The shares of the highest filled and the lowest empty state are means over any states that are degenerate with them. Those within 0.3 eV can differ, since a flatter band nearby can outweigh that state.", "The empty d shell of Cs isn't projected on, so the other atoms' shares take in part of that weight.", "These states are calculated without spin–orbit coupling, which would split Au 5d and Cs 5p.", "The remaining notes are on the crystal's structure and ground state.", "The gap in r²SCAN+rVV10 is typically 20 to 30% too narrow, by our tests."], "caution": "Some of these results are doubtful; see the notes after them.", "values": {"filled_shells": {"Cs 5p": {"electrons_per_atom": 6.0, "centre_eV": -8.4, "lower_mark_eV": -8.8, "upper_mark_eV": -8.1}, "Au 5d": {"electrons_per_atom": 9.9, "centre_eV": -2.39, "lower_mark_eV": -2.4, "upper_mark_eV": -2.3}, "H 1s": {"electrons_per_atom": 1.6, "centre_eV": -0.56, "lower_mark_eV": -1.1, "upper_mark_eV": -0.3}}, "shares_within_0.3_eV_of_the_valence_band_top_percent": {"H 1s": 82, "the rest": 17}, "shares_within_0.3_eV_of_the_conduction_band_bottom_percent": {"H 1s": 3, "the rest": 97}, "shares_of_the_highest_filled_state_percent": {"H 1s": 84, "the rest": 15}, "shares_of_the_lowest_empty_state_percent": {"the rest": 100}}, "structure": {"cell": {"a": 7.932, "b": 13.709, "c": 7.894, "beta": 109.65}, "sites": [["Cs", "4i", 0.267, 0, 0.7304], ["Cs", "8j", 0.2308, 0.3199, 0.7411], ["Au", "2a", 0, 0, 0], ["H", "2d", 0, 0.5, 0.5], ["H", "4g", 0, 0.3316, 0], ["H", "4h", 0, 0.1622, 0.5]], "relaxed_in": "r²SCAN+rVV10", "starting_structure": "a calculated one from the Alexandria database"}, "ground_state": {"method": "r²SCAN+rVV10", "program": "our DFT code", "energy_above_hull_meV_per_atom": 37, "magnetic_order": "none"}, "notes_on_the_results": {"notes": ["The highest energy at which Cs 5p holds most of the states is −8.03 eV, and the next band begins 5.55 eV above that.", "The rest of the states lies in shells that aren't named, such as most elements' outer s, or in no orbital, as between the atoms. At the conduction-band bottom it is so large that the named shells are a poor description. Most metals' empty p shells aren't projected on, so their neighbours' counts and shares take in part of that weight."]}, "run_times": {"this_property": ["Our DFT code, r²SCAN+rVV10 single point with density of states (12 atoms, 4×4×4 k-mesh, 648-point k-mesh for the density of states): 57 s on 16 vCPUs (Intel Xeon)."]}}